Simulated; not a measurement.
{"formula": "Mn3Rh12Ir", "space_group": "P4/mmm", "property": "Bader charges", "method": {"name": "r²SCAN, with Bader's analysis of the density", "program": "our DFT code", "known_error": "In our tests on over 100 crystals, our DFT code's and VASP's mean charges of an element differed by 0.01 e in the median, and by about 0.3 e at most, in perchlorates, where our DFT code's match a calculation with all the electrons."}, "notes": ["Sites are numbered by element in the order of the structure's list, and are given only where an element's atoms differ by 0.05 e or more.", "A Bader charge is not an oxidation state: in a salt it's usually smaller, and in an alloy it also counts how the atoms share the space.", "Our own script averages the atoms' charges, and gives any maximum of the density on a bond between two like atoms of a non-metal or metalloid to those atoms.", "Electrons between the atoms, as in an electride, count as an atom's unless the density has a maximum there.", "The values leave out spin–orbit coupling.", "The remaining notes are on the crystal's structure and ground state.", "r²SCAN can give a metal moments that are too large, or that the real one lacks, and can choose the wrong order."], "structure": {"cell": {"a": 3.796, "c": 15.269}, "sites": [["Mn", "1a", 0, 0, 0], ["Mn", "2g", 0, 0, 0.249], ["Rh", "1c", 0.5, 0.5, 0], ["Rh", "1d", 0.5, 0.5, 0.5], ["Rh", "2h", 0.5, 0.5, 0.2496], ["Rh", "4i", 0, 0.5, 0.1247], ["Rh", "4i", 0, 0.5, 0.3762], ["Ir", "1b", 0, 0, 0.5]], "relaxed_in": "r²SCAN", "starting_structure": "a calculated one from the Alexandria database"}, "values": {"mean_charges_e": {"Mn": 0.91, "Rh": -0.22, "Ir": -0.13}, "charges_of_unlike_sites_e": {"Rh1": -0.31, "Rh2": 0.05, "Rh3": -0.3, "Rh4": -0.31, "Rh5": -0.12}, "mean_basin_volumes_Å3": {"Mn": 9.9, "Rh": 14.6, "Ir": 15.1}}, "ground_state": {"method": "r²SCAN", "program": "our DFT code", "energy_above_hull_meV_per_atom": 14, "magnetic_order": "antiferromagnetic"}, "run_times": {"this_property": ["Our DFT code, r²SCAN single point with Bader charges (32 atoms, 484 k-points, spin-polarised): 6.0 min on 16 vCPUs (Intel Xeon)."]}}